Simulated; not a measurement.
{"formula": "Ba2NiRuO6", "space_group": "R-3m", "property": "phonon spectrum", "method": {"name": "harmonic phonons by finite displacements in r²SCAN+U", "program": "The DFT code for the forces and phonopy 4.13 for the interpolation, with our own scripts for the force constants and sums", "known_error": "In our tests on crystals that r²SCAN makes magnetic metals, the highest optical frequency at Γ, without any longitudinal shift, was typically 4% from the measured one and at worst 19% (12 crystals), but it gave a stable ferromagnet (hcp Co) a large imaginary mode in two programs."}, "notes": ["The force constants are from frozen waves at 4 distinct wavevectors, on a superlattice that is at least 11 Å across.", "The electrons are smeared by 0.15 eV, which weakens any anomaly that comes from the Fermi surface.", "The sums over the modes are given whether or not the crystal survives to each temperature, and leave out anharmonicity, thermal expansion, the electrons' part and the spins' part.", "The k-points can move a metal's low modes far: in our tests a denser mesh raised one by half in one metal, and made a large imaginary one real in another.", "An instability that the Fermi surface causes between the calculated wavevectors could be missed, as could a weak one to a uniform strain.", "The Debye temperature is that of a Debye spectrum with the same mean frequency, and can lie far from the usual one, which rests on the sound waves.", "The dispersion's lines are in the reciprocal axes of the conventional cell, and run from Γ up to the wave that doubles the primitive cell. A point with * is interpolated, which is least sure for the lowest branches, and can make a real mode imaginary.", "Wavevectors q are in the reciprocal axes of the conventional cell.", "The remaining notes are on the crystal's structure and ground state.", "r²SCAN+U can choose the wrong magnetic order, or give one to a crystal that really has none."], "caution": "Some of these results are doubtful; see the notes after them.", "structure": {"cell": {"a": 5.735, "c": 28.278}, "sites": [["Ba", "6c", 0, 0, 0.1266], ["Ba", "6c", 0, 0, 0.2871], ["Ni", "6c", 0, 0, 0.4083], ["Ru", "3a", 0, 0, 0], ["Ru", "3b", 0, 0, 0.5], ["O", "18h", 0.1542, 0.8458, 0.4588], ["O", "18h", 0.1589, 0.8411, 0.0389]], "relaxed_in": "r²SCAN+U (U = 2.4 eV on Ni)", "starting_structure": "a calculated one from the Alexandria database"}, "values": {"has_imaginary_modes": false, "highest_frequency_cm-1": 691, "optical_frequencies_at_gamma_cm-1": [69, 69, 80, 80, 83, 87, 96, 101, 107, 109, 109, 117, 117, 126, 126, 143, 143, 181, 181, 184, 191, 192, 217, 217, 224, 224, 243, 244, 252, 252, 257, 317, 317, 327, 327, 329, 359, 359, 359, 377, 377, 380, 380, 398, 413, 509, 509, 536, 536, 549, 549, 565, 565, 605, 606, 672, 691], "frequencies_at_zone_boundary_cm-1": {"q = (0, 0, 3/2)": [40, 40, 48, 48, 72, 76, 82, 82, 89, 95, 110, 110, 114, 114, 122, 125, 125, 128, 144, 144, 145, 152, 190, 190, 204, 204, 211, 222, 222, 240, 248, 263, 263, 285, 320, 320, 329, 329, 335, 336, 353, 353, 377, 377, 379, 379, 392, 419, 518, 518, 524, 524, 556, 556, 561, 561, 601, 608, 676, 688], "q = (0, 1/2, 1)": [69, 74, 79, 80, 80, 83, 90, 90, 91, 94, 100, 105, 111, 114, 123, 136, 150, 156, 158, 164, 189, 191, 192, 194, 203, 214, 223, 224, 244, 244, 255, 265, 266, 281, 310, 316, 338, 340, 342, 342, 366, 372, 375, 378, 382, 403, 407, 418, 488, 532, 534, 547, 550, 554, 563, 573, 600, 625, 628, 657], "q = (1/2, 0, 1/2)": [70, 72, 76, 77, 80, 83, 87, 91, 91, 96, 97, 109, 110, 121, 122, 140, 149, 154, 168, 172, 176, 180, 183, 203, 205, 205, 219, 228, 244, 247, 257, 270, 275, 281, 311, 313, 332, 341, 343, 343, 358, 374, 377, 378, 382, 406, 410, 417, 506, 506, 532, 549, 557, 557, 558, 573, 586, 623, 636, 653]}, "dispersion_cm-1": {"(ζ, 0, 0)": {"ζ = 0": [0, 0, 0, 69, 69, 80, 80, 83, 87, 96, 101, 107, 109, 109, 117, 117, 126, 126, 143, 143, 181, 181, 184, 191, 192, 217, 217, 223, 223, 243, 245, 252, 252, 257, 317, 317, 327, 327, 329, 359, 359, 359, 377, 377, 380, 380, 398, 413, 509, 509, 536, 536, 549, 549, 565, 565, 605, 606, 672, 691], "ζ = 3/4*": [54, 55, 69, 70, 82, 84, 88, 89, 92, 100, 103, 104, 111, 115, 125, 131, 138, 140, 148, 148, 161, 181, 186, 197, 201, 215, 221, 222, 228, 246, 252, 261, 265, 278, 315, 317, 329, 332, 340, 352, 353, 369, 374, 377, 379, 394, 400, 415, 511, 516, 517, 543, 556, 558, 560, 571, 597, 603, 659, 676], "ζ = 3/2": [69, 74, 79, 80, 80, 83, 90, 90, 91, 94, 100, 105, 111, 114, 123, 136, 150, 156, 158, 164, 189, 191, 192, 194, 203, 214, 223, 224, 244, 244, 255, 265, 266, 281, 310, 316, 338, 340, 342, 342, 366, 372, 375, 378, 382, 403, 407, 418, 488, 532, 534, 547, 550, 554, 563, 573, 600, 625, 628, 657]}, "(ζ, ζ, 0)": {"ζ = 0": [0, 0, 0, 69, 69, 80, 80, 83, 87, 96, 101, 107, 109, 109, 117, 117, 126, 126, 143, 143, 181, 181, 184, 191, 192, 217, 217, 223, 223, 243, 245, 252, 252, 257, 317, 317, 327, 327, 329, 359, 359, 359, 377, 377, 380, 380, 398, 413, 509, 509, 536, 536, 549, 549, 565, 565, 605, 606, 672, 691], "ζ = 1/3*": [73, 74, 77, 79, 81, 84, 85, 87, 89, 93, 100, 111, 113, 130, 141, 144, 156, 160, 160, 163, 166, 181, 192, 201, 209, 217, 222, 225, 243, 249, 259, 264, 270, 282, 312, 315, 336, 341, 341, 344, 361, 375, 376, 381, 383, 405, 414, 417, 508, 509, 529, 530, 548, 564, 569, 587, 612, 613, 634, 634], "ζ = 1/2": [69, 74, 79, 80, 80, 83, 90, 90, 91, 94, 100, 105, 111, 114, 123, 136, 150, 156, 158, 164, 189, 191, 192, 194, 203, 214, 223, 224, 244, 244, 255, 265, 266, 281, 310, 316, 338, 340, 342, 342, 366, 372, 375, 378, 382, 403, 407, 418, 488, 532, 534, 547, 550, 554, 563, 573, 600, 625, 628, 657]}, "(0, 0, ζ)": {"ζ = 0": [0, 0, 0, 69, 69, 80, 80, 83, 87, 96, 101, 107, 109, 109, 117, 117, 126, 126, 143, 143, 181, 181, 184, 191, 192, 217, 217, 223, 223, 243, 245, 252, 252, 257, 317, 317, 327, 327, 329, 359, 359, 359, 377, 377, 380, 380, 398, 413, 509, 509, 536, 536, 549, 549, 565, 565, 605, 606, 672, 691], "ζ = 3/4*": [21, 21, 48, 62, 62, 80, 81, 81, 88, 96, 108, 109, 109, 113, 115, 115, 126, 126, 144, 144, 166, 174, 184, 184, 204, 214, 214, 219, 219, 241, 245, 258, 258, 272, 319, 319, 328, 328, 329, 352, 356, 356, 377, 377, 379, 379, 394, 416, 512, 512, 531, 531, 552, 552, 563, 563, 602, 607, 674, 689], "ζ = 3/2": [40, 40, 48, 48, 72, 76, 82, 82, 89, 95, 110, 110, 114, 114, 122, 125, 125, 128, 144, 144, 145, 152, 190, 190, 204, 204, 211, 222, 222, 240, 248, 263, 263, 285, 320, 320, 329, 329, 335, 336, 353, 353, 377, 377, 379, 379, 392, 419, 518, 518, 524, 524, 556, 556, 561, 561, 601, 608, 676, 688]}}, "density_of_states": {"bin_width_cm-1": 40, "percent_of_modes": [0, 7, 16, 9, 7, 8, 8, 4, 7, 8, 4, 0, 3, 7, 5, 3, 2, 0]}, "mean_frequency_cm-1": 286, "mean_frequency_by_element_cm-1": {"Ba": 94, "Ni": 221, "Ru": 258, "O": 366}, "debye_temperature_of_the_mean_frequency_K": 549, "widest_gap_cm-1": 69, "branch_groups": [{"branches": 34, "range_cm-1": [0, 285], "kinetic_energy_percent": {"O": 38, "Ba": 35, "Ni": 16, "Ru": 11}}, {"branches": 2, "range_cm-1": [310, 320], "kinetic_energy_percent": {"O": 90}}, {"branches": 12, "range_cm-1": [327, 419], "kinetic_energy_percent": {"O": 85, "Ru": 12}}, {"branches": 12, "range_cm-1": [488, 691], "kinetic_energy_percent": {"O": 93}}], "zero_point_energy_meV_per_atom": 53.2, "vibrational_free_energy_meV_per_atom": {"50 K": 53, "100 K": 50, "200 K": 38, "298 K": 16, "600 K": -88, "1000 K": -283}, "vibrational_entropy_J_per_K_mol_atoms": {"50 K": 2.2, "100 K": 7.4, "200 K": 17.1, "298 K": 24.7, "600 K": 40.4, "1000 K": 52.8}, "isochoric_heat_capacity_J_per_K_mol_atoms": {"50 K": 4.7, "100 K": 10.5, "200 K": 17.5, "298 K": 20.7, "600 K": 23.7, "1000 K": 24.5}, "isochoric_specific_heat_at_298_K_J_per_g_K": 0.39, "mean_on_site_force_constant_N_per_m": {"Ba": 81, "Ni": 190, "Ru": 547, "O": 151}, "rms_displacement_along_one_axis_at_298_K_Å": {"Ba": 0.088, "Ni": 0.069, "Ru": 0.063, "O": 0.097}, "rms_displacement_along_one_axis_at_0_K_Å": {"Ba": 0.038, "Ni": 0.039, "Ru": 0.031, "O": 0.062}, "rms_displacement_by_axis_at_298_K_Å": {"Ba": {"c": 0.095, "perpendicular to c": 0.085}, "Ni": {"c": 0.066, "perpendicular to c": 0.071}, "Ru": {"c": 0.061, "perpendicular to c": 0.064}, "O": {"c": 0.099, "perpendicular to c": 0.096}}}, "ground_state": {"method": "r²SCAN+U", "program": "dft", "energy_above_hull_meV_per_atom": 31, "magnetic_order": "ferromagnetic"}, "notes_on_the_results": {"notes": ["The zone's boundary is listed only where a wave doubles the cell. The softest mode there has 48% of its kinetic energy on Ba, 19% on O, 18% on Ru and 15% on Ni, and moves the atoms mostly perpendicular to c.", "It's calculated as a metal, without LO–TO splitting, so if the real crystal has a gap, the top of each band of modes may be too low.", "The forces are those of its calculated ferromagnetic order at 0 K.", "The remaining notes are on the crystal's structure and ground state.", "Another structure of this formula, one from Alexandria in space group Fm-3m, lies 9 meV per atom below the crystal.", "The Ru ions lie on a symmetry axis and, by a rough count from the net moment, may have their d level partly filled. Uniform strains that split it led to no clearly lower state, but no run started from a Jahn–Teller distortion that alternates from ion to ion. So r²SCAN+U could have missed a gap that needs such a distortion, or an order of the orbitals or charges.", "The crystal comes out as a metal with its U, which suits insulators: a U favours moments, and an order of charges or orbitals that would open a gap can be missed.", "The ground state leaves out spin–orbit coupling, which is strong on Ru, and can change or remove the moments, and with them the order and any gap."]}, "run_times": {"this_property": ["r²SCAN+U single point, 65 runs (spin-polarised): from 30 s (20 atoms, 392 k-points) to 9.6 min (40 atoms, 196 k-points) on 16 vCPUs, summing to 2.8 h.", "phonopy, phonon spectrum and thermal properties from given force constants (20 atoms): 2 s on 4 vCPUs (Intel Xeon).", "phonopy, phonon density of states from given force constants (20 atoms): 2 s on 4 vCPUs (Intel Xeon).", "phonopy, phonon dispersion from given force constants (20 atoms): 1 s on 4 vCPUs (Intel Xeon).", "Together these used 46 vCPU-hours."]}}